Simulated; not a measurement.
{"formula": "Ca2Mn3CuGe4", "space_group": "P-4m2", "property": "plasma frequency and Fermi velocity", "method": {"name": "r²SCAN", "program": "The DFT code and BoltzTraP2 26.3.1", "known_error": "In our tests on 28 metals, its plasma frequencies missed the measured ones by 13% in the median and were mostly too high, most of all in the magnets Fe and FeSn, at 1.7 and 2.6 times the measured."}, "notes": ["BoltzTraP2 interpolated the bands from 126 irreducible k-points. The sums over the Fermi surface are at 300 K, without spin–orbit coupling. The plasma frequency is Drude's, unscreened. All electrons are taken to have one mean free path λ, which isn't calculated. Correlations that make electrons heavier are left out.", "These are the figures of the magnetic order that is given, and can change much with that order.", "The remaining notes are on the crystal's structure and ground state.", "r²SCAN can give a metal moments that are too large, or that the real one lacks, and can choose the wrong order."], "structure": {"cell": {"a": 4.166, "c": 10.684}, "sites": [["Ca", "2g", 0, 0.5, 0.2546], ["Mn", "1a", 0, 0, 0], ["Mn", "1b", 0.5, 0.5, 0], ["Mn", "1c", 0.5, 0.5, 0.5], ["Cu", "1d", 0, 0, 0.5], ["Ge", "2g", 0, 0.5, 0.6274], ["Ge", "2g", 0, 0.5, 0.8641]], "relaxed_in": "r²SCAN", "starting_structure": "a calculated one, made by putting other elements into a structure from the Materials Project or the Crystallography Open Database and relaxing it with the learned potential PET-OMat"}, "values": {"plasma_frequency_eV": 2.43, "rms_fermi_velocity_1e5_m_per_s": 4.12, "resistivity_times_mean_free_path_1e-16_ohm_m2": 40.0, "lowest_plasma_frequency_eV": 1.3, "highest_plasma_frequency_eV": 2.83, "resistivity_times_mean_free_path_along_best_axis_1e-16_ohm_m2": 30.6, "resistivity_times_mean_free_path_along_worst_axis_1e-16_ohm_m2": 104, "spin_polarisation_of_current_percent": 73}, "ground_state": {"method": "r²SCAN", "program": "dft", "energy_above_hull_meV_per_atom": 6, "magnetic_order": "ferrimagnetic"}, "notes_on_the_results": {"notes": ["The plasma frequency is 2.83 eV in the ab plane and 1.30 along c, with a root mean square of 2.43.", "The resistivity times λ is 30.6 × 10⁻¹⁶ Ω m² in the ab plane and 104 along c, with a harmonic mean of 40.0.", "The mean plasma frequency is 2.26 eV for the majority spin and 0.90 eV for the minority spin, which add in squares. In these sums the two spins have 0.14 and 0.11 states per eV and atom, with root-mean-square velocities of 5.13 and 2.29 × 10⁵ m/s. With one relaxation time, the current's spin polarisation is 73%, in favour of the majority spin."]}, "run_times": {"this_property": ["r²SCAN single point with band energies, 3 runs (10 atoms, 486 k-points, spin-polarised): from 25 s (bands at 50 k-points) to 51 s (bands at 320 k-points) on 16 vCPUs (AMD EPYC), summing to 2.0 min.", "BoltzTraP2, band interpolation and Boltzmann transport, 2 runs (10 atoms, 15 bands): 6 s (50 irreducible k-points) and 7 s (126 irreducible k-points) on 4 vCPUs (AMD EPYC).", "Together these used 32 vCPU-minutes."]}}